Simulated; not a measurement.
{"formula": "RbNaPb2As2", "space_group": "P3m1", "property": "refractive index and optical absorption", "method": {"name": "r²SCAN+rVV10 by independent particles, moved to HSE06's gap, without excitons, local fields, phonons or spin–orbit coupling", "program": "dft", "known_error": "In our test on PbTe, whose gap spin–orbit coupling nearly closes, this method falsely made it a solar cell of 28% efficiency."}, "notes": ["The onsets share the error of HSE06's gap. In our tests on 56 compounds of Tl, Pb or Bi, HSE06 without spin–orbit coupling missed the measured gap by 0.5 eV on average, and was usually too wide.", "Coordinates of k are in the reciprocal axes of the conventional cell.", "The remaining notes are on the crystal's structure and ground state.", "The ground state's two gaps alone don't show whether spin–orbit coupling has inverted the bands.", "Without spin–orbit coupling, the gap in r²SCAN+rVV10 of a compound of Pb, Bi or Po can be far wider than the real one, as it is in PbTe and Bi₂Te₃.", "With spin–orbit coupling a gap in r²SCAN+rVV10 is usually too narrow, unless the bands are inverted, so it needn't be nearer the real one than the gap without."], "caution": "Some of these results are doubtful; see the notes after them.", "structure": {"cell": {"a": 4.255, "c": 11.932}, "sites": [["Rb", "1a", 0, 0, 0], ["Na", "1b", "1/3", "2/3", 0.4957], ["Pb", "1c", "2/3", "1/3", 0.3029], ["Pb", "1c", "2/3", "1/3", 0.7532], ["As", "1a", 0, 0, 0.6367], ["As", "1b", "1/3", "2/3", 0.1887]], "relaxed_in": "r²SCAN+rVV10", "starting_structure": "a calculated one from the Open Quantum Materials Database"}, "values": {"refractive_index_at_long_wavelengths": 3.45, "electronic_permittivity": 11.9, "refractive_index_at_589_nm": 4.18, "refractive_index_at_589_nm_by_polarisation": {"across c": 4.5, "along c": 3.47}, "birefringence_at_long_wavelengths": 0.362, "birefringence_at_589_nm": 1.023, "abbe_number": null, "onset_of_direct_absorption_at_1_per_μm_eV": 0.78, "onset_above_band_gap_eV": 0.24, "onset_of_direct_absorption_at_10_per_μm_eV": 1.66, "direct_absorption_at_589_nm_per_μm": 24, "efficiency_of_an_ideal_solar_cell_0.5_μm_thick_by_direct_absorption_percent": 13.6}, "ground_state": {"method": "r²SCAN+rVV10", "program": "dft", "energy_above_hull_meV_per_atom": 3, "magnetic_order": "none"}, "notes_on_the_results": {"notes": ["Spin–orbit coupling takes much of HSE06's least direct gap, so this spectrum, which lacks it, may be far from the real one.", "Every transition is moved up by 0.09 eV, which makes the least direct gap 0.78 eV, as in HSE06. The band gap in HSE06 is 0.53 eV, and without phonons nothing is absorbed between the two.", "The transition across r²SCAN+rVV10's least direct gap, at a point near k = (0.05, 0, 0), is allowed: its Kane energy 2|p|²/m is 1.93 eV, as a mean over polarisations (1.4 across c and 2.9 along c).", "Up to 8 eV, the mean ε₂, smoothed by 0.1 eV, has peaks of 2.2 at 0.9 eV, 14 at 2.6 eV and 14 at 3.9 eV.", "Light of 589 nm lies above the direct gap, so the index there is the real part of a complex one, which we haven't tested and which can change fast with the wavelength. The mean index doesn't rise from 656 nm to 486, where it is 4.04 and 3.77, so it has no Abbe number.", "Sunlight (AM1.5G) offers 65.6 mA/cm² above the band gap of 0.53 eV, of which a film 500 nm thick on a mirror, with no reflection at its front, absorbs 54.8 by direct transitions. With only the radiative loss of a perfect absorber with that gap, a film's efficiency would be 13.6%.", "Spin–orbit coupling, which is left out, narrows the least direct gap by 0.39 eV, and may move the onsets by as much. A solar cell's efficiency could be far from this one.", "Spin–orbit coupling may invert these bands, which would make this spectrum's edge false."]}, "run_times": {"this_property": ["HSE06 single point with band energies (6 atoms, 144 k-points, bands at 5 k-points): 61 s on 16 vCPUs (Intel Xeon).", "r²SCAN+rVV10 single point with independent-particle optics (6 atoms, 192 k-points, 72 bands, k·p interpolation between the k-points): 65 s on 4 vCPUs (Intel Xeon).", "r²SCAN+rVV10 single point with independent-particle optics (6 atoms, 192 k-points, 1 k-point for the optics, 11 empty bands): 37 s on 4 vCPUs (Intel Xeon).", "Together these used 23 vCPU-minutes."]}}